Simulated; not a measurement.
{"formula": "C8H5F", "space_group": "P2_1/c", "property": "spin–orbit splittings at the band edges", "method": {"name": "r²SCAN with spin–orbit coupling", "program": "dft", "known_error": "In our tests on 11 semiconductors with no atom heavier than tellurium, r²SCAN's split-off energies were typically 5% under the measured ones (in Carrier and Wei, arXiv:cond-mat/0403409), while its gaps are usually too narrow, and its spin splittings have had only one test against measurement (Sakano et al., arXiv:1205.3005)."}, "notes": ["The bands, and so the gap, were made self-consistent with spin–orbit coupling, with no atom moved.", "The crystal has an inversion, which with time reversal keeps every level twofold, so no band's spins are split.", "Coordinates of k are in the reciprocal axes of the conventional cell.", "The remaining notes are on the crystal's structure and ground state.", "In a crystal of molecules, the gap in r²SCAN+rVV10 was typically 35 to 45% narrower than by G₀W₀ in our tests."], "structure": {"cell": {"a": 7.047, "b": 6.509, "c": 12.879, "beta": 100.94}, "sites": [["C", "4e", 0.0057, 0.1445, 0.1646], ["C", "4e", 0.1221, 0.2278, 0.6501], ["C", "4e", 0.201, 0.6224, 0.1029], ["C", "4e", 0.26, 0.0781, 0.634], ["C", "4e", 0.3355, 0.7313, 0.5873], ["C", "4e", 0.4076, 0.0166, 0.366], ["C", "4e", 0.457, 0.1291, 0.6491], ["C", "4e", 0.4722, 0.2118, 0.3967], ["H", "4e", 0.0492, 0.6626, 0.0905], ["H", "4e", 0.0954, 0.5297, 0.323], ["H", "4e", 0.2554, 0.521, 0.8551], ["H", "4e", 0.292, 0.5765, 0.5629], ["H", "4e", 0.503, 0.216, 0.1723], ["F", "4e", 0.3406, 0.1455, 0.9121]], "relaxed_in": "r²SCAN+rVV10", "starting_structure": "a measured one from the Crystallography Open Database"}, "values": {"r²SCAN_gap_without_the_coupling_eV": 3.79, "r²SCAN_gap_with_the_coupling_eV": 3.79, "valence_top_at": "zone-boundary point k = (0.5, 0, 0)", "conduction_bottom_at": "Γ", "valence_spin_splitting_meV": 0, "valence_spin_splitting_coefficient_α_eV_Å": 0, "conduction_spin_splitting_meV": 0, "conduction_spin_splitting_coefficient_α_eV_Å": 0}, "ground_state": {"method": "r²SCAN+rVV10", "program": "dft", "energy_above_hull_meV_per_atom": 350, "magnetic_order": "none"}, "notes_on_the_results": {"notes": ["Without the coupling, neither edge is a threefold level that lies clear of the other bands, so no split-off energy is given.", "The remaining notes are on the crystal's structure and ground state.", "Its volume ends 5% smaller than in the measured structure from which it began. The calculation leaves out thermal and zero-point expansion."]}, "run_times": {"this_property": ["r²SCAN single point, 2 runs (56 atoms): 9 s (18 k-points) and 19 s (72 k-points) on 16 vCPUs (Intel Xeon).", "r²SCAN single point with band energies, 3 runs (56 atoms, 18 k-points): from 13 s (bands at 21 k-points) to 21 s (bands at 56 k-points) on 16 vCPUs (Intel Xeon), summing to 48 s.", "r²SCAN+SOC single point with band energies (56 atoms, 18 k-points, with a search for the band edges over many further k-points): 22 s on 16 vCPUs (Intel Xeon).", "Together these used 26 vCPU-minutes."]}}